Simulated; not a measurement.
{"formula": "Pd8AuAl2", "space_group": "C2/m", "property": "relaxed structure and formation energy", "method": {"name": "r²SCAN", "program": "dft", "known_error": "On alloys and other crystals with few anions or none in our tests, it missed measured formation enthalpies by 0.05 eV per atom and volumes by 1.5% on average. Its competing phases and elements may have used any of our builds. Put on one zero, their energies agreed within 0.13 meV per atom in nine of ten, but about one magnetic run in fifty ended in another state."}, "notes": ["A learned potential took the relaxation's first steps, and DFT finished it. No distortion of lower symmetry was looked for, except any that an order of spins or orbitals brings, so the crystal may be unstable against one.", "The values with spin–orbit coupling rest on a further run, with no atom moved. All the others leave it out.", "The hull is built from a list of measured and predicted phases of these elements, in the same method. Most of those were relaxed by a learned potential and then loosely by DFT, which in a few left the potential's cell as it was.", "In our tests the cohesive energies of 22 transition metals missed by 0.4 eV per atom on average, and a compound carries its elements' errors in proportion.", "The states at the Fermi level are averaged over about 0.1 eV.", "A label such as Pd1 counts that element's sites, in the structure's order.", "The formation energy is relative to fcc Pd (ferromagnetic in r²SCAN, unlike the real metal; the moments lower that metal by about 10 meV per Pd atom), fcc Au and fcc Al.", "Our list of phases has no other structure of this formula, so none was compared."], "values": {"formation_energy_eV_per_atom": -0.502, "energy_above_hull_meV_per_atom": 0, "cohesive_energy_eV_per_atom": 4.45, "band_gap_eV": 0.0, "states_at_fermi_level_per_eV_per_atom": 0.42, "unenhanced_sommerfeld_coefficient_mJ_per_K2_per_mol_of_atoms": 0.98, "density_g_per_cm3": 11.18, "volume_Å3_per_atom": 14.88, "magnetic_order": "none", "formation_energy_with_spin_orbit_eV_per_atom": -0.501, "band_gap_with_spin_orbit_eV": 0.0, "states_at_fermi_level_with_spin_orbit_per_eV_per_atom": 0.42, "dimensions_of_bonding": 3, "is_polar": false, "nearest_neighbours_Å": {"Pd–Al": 2.53, "Pd–Au": 2.66}, "neighbours": {"Pd1": "3 Al (2 at 2.58 and 1 at 2.77 Å), 8 Pd at 2.71 to 3.05 Å and 1 Au at 2.83 Å", "Pd2": "3 Al (1 at 2.53 and 2 at 2.79 Å), 1 Au at 2.66 Å and 8 Pd at 2.71 to 2.84 Å [cuboctahedron]", "Pd3": "3 Al at 2.60 Å, 7 Pd at 2.72 to 2.97 Å and 2 Au at 2.91 Å", "Pd4": "1 Al at 2.58 Å, 9 Pd at 2.70 to 2.97 Å and 2 Au at 2.84 Å [cuboctahedron]", "Au": "12 Pd at 2.66 to 2.91 Å [cuboctahedron]", "Al": "10 Pd at 2.53 to 2.79 Å"}, "shortest_distances_of_other_pairs_Å": {"Al–Al": 3.13, "Au–Al": 3.74}, "lowest_mixture_of_other_formulas": [{"formula": "Pd13Al5", "space_group": "C2/m", "share_of_atoms": 0.409, "formation_energy_eV_per_atom": -0.714, "structure_is_by_analogy": true}, {"formula": "Pd5Al", "space_group": "Pnma", "share_of_atoms": 0.409, "formation_energy_eV_per_atom": -0.463, "structure_is_from": "the Materials Project"}, {"formula": "PdAu", "space_group": "I4_1/amd", "share_of_atoms": 0.182, "formation_energy_eV_per_atom": -0.111, "structure_is_from": "our own calculations"}], "energy_above_that_mixture_meV_per_atom": 0}, "structure": {"cell": {"a": 13.714, "b": 4.018, "c": 6.298, "beta": 109.33}, "sites": [["Pd", "4i", 0.1061, 0, 0.4702], ["Pd", "4i", 0.1802, 0, 0.9256], ["Pd", "4i", 0.3459, 0, 0.7799], ["Pd", "4i", 0.4556, 0, 0.2739], ["Au", "2a", 0, 0, 0], ["Al", "4i", 0.2805, 0, 0.3422]], "relaxed_in": "r²SCAN", "before_relaxation": {"source": "a calculated one from the Alexandria database", "space_group": "C2/m", "cell": {"a": 13.832, "b": 4.058, "c": 6.378, "beta": 109.63}, "sites": [["Pd", "4i", 0.1063, 0, 0.47], ["Pd", "4i", 0.1803, 0, 0.9252], ["Pd", "4i", 0.3457, 0, 0.7798], ["Pd", "4i", 0.4559, 0, 0.2738], ["Au", "2a", 0, 0, 0], ["Al", "4i", 0.2808, 0, 0.3414]]}}, "notes_on_the_results": {"notes": ["The relaxed crystal is itself among the listed phases, one from Alexandria.", "No lower state came from starting with parallel spins."]}, "run_times": {"relaxation_and_ground_state": ["The learned potential PET-MAD, first guess at the structure, which DFT may not use (11 atoms): 15 s on 4 vCPUs (AMD EPYC).", "r²SCAN single point, 5 runs (11 atoms): from 12 s (200 k-points, light settings) to 41 s (576 k-points) on 4 vCPUs, summing to 2.3 min.", "r²SCAN relaxation (11 atoms, 243 k-points, 5 steps): 49 s on 4 vCPUs (Intel Xeon Platinum 8488C).", "r²SCAN relaxation (11 atoms, 576 k-points, 4 steps): 18 s on 16 vCPUs (AMD EPYC).", "r²SCAN single point with band energies (11 atoms, 300 k-points, bands at 348 k-points): 62 s on 4 vCPUs (AMD EPYC).", "r²SCAN single point with density of states (11 atoms, 135 k-points, 1,080-point k-mesh for the density of states): 31 s on 4 vCPUs (Intel Xeon Platinum 8488C).", "r²SCAN+SOC single point with density of states (11 atoms, 135 k-points, 1,080-point k-mesh for the density of states): 53 s on 16 vCPUs (AMD EPYC).", "Together these used 39 vCPU-minutes."]}}